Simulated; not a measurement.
{"material": "amorphous SiO₂/largely crystalline HfO₂ with an oxide layer of 75% Ca and 25% In", "family": "dipole layers between amorphous silica and largely crystalline hafnia", "design": {"dopant": "In", "codopant": "Ca", "share": 75}, "added_cations_1e14_per_cm2": {"Ca": 5.44, "In": 1.81}, "method": "Learned potentials made this structure. NEP89 quenched the two films, and PET-MAD relaxed them, and then, with every mass set to 25 u, melted the middle of the stack at 5000 K, held it at 3200 K for 4.5 ps, cooled it to 1400 K in 9 ps and then to 100 K, and relaxed it. r²SCAN at 500 eV (PAW, Γ point, dipole correction) then relaxed it for up to 12 steps, towards 0.12 eV/Å. Atoms tagged 0 stayed where the potentials put them, and those tagged 2 moved as one body. The undoped stacks' and crystalline oxides' values were calculated beforehand in the DFT code, with the same PAW files. A threshold shift is the vacuum step of a blank, which is the same stack with a layer of HfO₂, less this stack's.", "check_against_measurements": "This method missed its check: for six elements, differences between mean shifts were 0.32 V off, where 0.25 was allowed and predicting no change gives 0.44. That supports a large change's direction, and not its size. The other quantities are unchecked. No measured shift was compared for Ca. No measured shift was compared for In.", "limits": "There is no silicon channel, gate metal or fixed charge, and the layer was put at the interface by hand. The potentials have no explicit long-range electrostatics. PET-MAD's energies favour large dipoles more than r²SCAN's do, so it probably exaggerates differences between layers. The slab's free faces can set its gap. The melt's height is fixed by an assumed volume for each oxide, which the added thickness mostly repeats.", "note": "This is one small glass. Its step scatters from glass to glass by 0.6 to 1.2 V, depending on the layer, so only the mean of many is a prediction. A state's shares are as the DFT code divides it among the atoms, and another division would give other shares.", "zero_of_the_shifts": "The blank only adds HfO₂ to HfO₂, which should shift nothing, yet its vacuum step lies 0.26 ± 0.05 V from that of the stack with no layer, for an unknown cause. So the zero of these shifts is unsure by about that much, and those from the blank were mostly more negative than the measured ones.", "threshold_shift_of_all_cells_V": {"mean": -0.703, "standard_error": 0.071, "cells": 127, "mean_from_the_stack_with_no_layer": -0.442}, "r2SCAN": {"vacuum_step_hafnia_less_silica_eV": -1.302, "slab_gap_eV": 3.401, "highest_filled_state_shares": {"O": 0.94, "Si": 0.0, "Hf": 0.04, "Ca": 0.02, "In": 0.0}, "lowest_empty_state_shares": {"O": 0.55, "Si": 0.02, "Hf": 0.05, "Ca": 0.06, "In": 0.33}, "threshold_shift_V": -0.697, "largest_force_left_eV_per_angstrom": 0.096, "dopants": {"Ca": {"effective_coordination_number": 5.09, "oxygen_bond_angstrom": 2.337, "share_of_its_oxygens_on_Si": 0.27, "share_of_its_oxygens_on_Hf": 0.77}, "In": {"effective_coordination_number": 4.09, "oxygen_bond_angstrom": 2.095, "share_of_its_oxygens_on_Si": 0.12, "share_of_its_oxygens_on_Hf": 0.75}}, "Si_O_Si_bridges": 45, "oxygens_on_one_Si": 6, "O_O_bonds": 0}, "HSE06_on_that_structure": {"vacuum_step_hafnia_less_silica_eV": -1.417, "slab_gap_eV": 4.458}, "structure_from_the_learned_potentials": {"cell_angstrom": [10.5, 10.5, 28.0], "elements": "O O O O Si O O Si O O O Si O O Si O O Si O O O O O O O O O O Si O Si O Si O O Si O Si O O O O Si O Si O O Si O O Si Si Si O O Si O O O O O Si Si O Si Si O Si Si Si O O O O O O O O O O O Hf Hf O Hf Hf O O O O O O O O O O O O O Hf O Hf O Hf O O O Hf O O O O Hf O O O O O Hf O Hf O Hf Hf Hf Hf Hf Hf Hf Hf O O O Hf Hf O O Hf O O O Hf O Hf Ca O In O O Ca O Ca O Ca O Ca Ca O O O In", "tags": "10111101010011110011001101001001100010001001010101010111000000010100100111211111222121211122212122222212121112221111221211211111212212222222111211111111111111111", "positions_angstrom": [[1.173, 1.967, 9.673], [8.316, 8.392, 5.234], [5.796, 5.405, 11.574], [0.134, 10.406, 11.868], [2.332, 4.01, 12.31], [7.535, 7.368, 11.777], [6.318, 6.711, 5.056], [5.086, 4.232, 10.678], [1.421, 1.264, 5.31], [6.383, 0.563, 10.173], [6.534, 1.057, 5.735], [5.37, 5.598, 5.748], [4.054, 9.828, 10.055], [4.461, 4.959, 9.324], [9.675, 1.128, 12.487], [2.356, 5.269, 13.29], [9.181, 1.003, 5.376], [1.27, 0.757, 8.607], [6.309, 3.112, 10.773], [10.1, 1.14, 14.045], [0.269, 9.429, 5.511], [5.67, 9.144, 5.543], [8.036, 7.174, 15.677], [3.386, 7.372, 9.122], [2.613, 5.385, 7.351], [8.142, 8.756, 9.711], [7.86, 4.992, 7.912], [8.038, 2.604, 7.093], [5.985, 6.896, 12.141], [3.978, 0.631, 5.511], [2.709, 4.539, 5.967], [8.995, 6.161, 9.847], [3.623, 8.327, 10.45], [3.137, 3.019, 6.264], [5.168, 0.045, 7.808], [8.206, 8.943, 8.135], [1.045, 9.877, 9.456], [0.126, 0.5, 5.893], [1.202, 4.577, 5.374], [2.591, 0.856, 7.68], [3.846, 3.751, 11.684], [9.595, 8.329, 7.556], [6.825, 8.054, 5.817], [4.784, 7.763, 11.428], [2.78, 1.459, 6.179], [4.157, 1.835, 9.714], [8.992, 4.563, 5.572], [8.686, 7.533, 10.633], [10.44, 6.802, 5.582], [2.052, 2.581, 13.074], [10.389, 5.257, 6.055], [0.736, 9.222, 10.925], [3.793, 6.082, 8.191], [10.163, 8.024, 11.111], [9.606, 3.637, 9.586], [6.604, 1.597, 11.435], [3.939, 5.173, 5.079], [8.042, 10.459, 7.569], [7.034, 8.044, 7.446], [0.086, 0.824, 7.506], [4.993, 6.322, 7.148], [9.786, 8.22, 5.941], [7.77, 4.099, 6.562], [10.162, 2.487, 11.79], [9.235, 4.966, 8.782], [4.963, 0.529, 9.339], [6.305, 4.276, 5.904], [5.329, 0.082, 6.185], [0.321, 3.09, 10.481], [7.97, 1.132, 6.458], [10.423, 5.112, 7.69], [2.223, 8.602, 11.33], [2.827, 6.586, 15.615], [10.274, 3.607, 19.132], [5.795, 7.082, 22.89], [9.868, 7.029, 19.318], [4.857, 5.094, 17.022], [5.089, 3.578, 19.169], [2.462, 2.177, 18.303], [3.37, 8.876, 17.048], [8.558, 1.831, 21.128], [1.838, 8.828, 22.516], [4.424, 0.079, 21.417], [2.531, 4.992, 18.156], [9.672, 3.581, 21.417], [3.483, 6.894, 17.48], [5.836, 5.326, 20.934], [7.699, 5.067, 17.851], [7.755, 9.732, 14.779], [7.125, 10.446, 19.161], [8.237, 7.077, 22.942], [2.985, 0.079, 22.941], [3.309, 5.329, 21.129], [2.865, 3.436, 15.592], [0.544, 7.081, 22.888], [8.081, 1.154, 12.086], [5.795, 3.578, 22.892], [0.587, 8.827, 20.931], [2.986, 3.578, 22.944], [1.837, 5.328, 22.516], [8.236, 0.078, 22.94], [7.09, 8.828, 22.518], [1.705, 10.358, 18.601], [1.838, 1.827, 22.516], [1.788, 7.344, 18.595], [0.586, 5.329, 20.93], [4.542, 0.044, 19.173], [0.452, 8.844, 18.817], [4.606, 7.045, 19.293], [3.308, 1.83, 21.128], [8.56, 8.828, 21.127], [8.557, 5.33, 21.126], [1.166, 2.19, 15.001], [7.22, 7.354, 18.919], [10.491, 1.769, 16.858], [9.753, 8.703, 17.171], [8.236, 3.58, 22.944], [5.836, 1.821, 20.934], [3.263, 0.298, 17.433], [0.585, 1.82, 20.932], [5.991, 5.507, 18.721], [4.785, 1.717, 17.052], [7.088, 1.827, 22.518], [5.907, 8.901, 18.673], [3.68, 3.479, 17.38], [0.757, 5.469, 18.833], [0.59, 1.701, 18.766], [8.631, 6.839, 17.549], [4.423, 3.58, 21.42], [6.08, 1.613, 18.747], [2.986, 7.078, 22.942], [5.836, 8.827, 20.934], [9.838, 0.117, 19.288], [9.674, 0.08, 21.415], [7.088, 5.329, 22.518], [3.308, 8.829, 21.127], [0.545, 3.581, 22.886], [4.424, 7.081, 21.417], [5.796, 0.08, 22.89], [0.544, 0.079, 22.888], [6.303, 9.797, 16.875], [6.224, 8.335, 15.336], [5.498, 7.415, 16.982], [9.674, 7.08, 21.415], [2.678, 8.846, 14.819], [2.335, 0.574, 15.626], [9.414, 8.618, 14.905], [10.311, 5.696, 17.066], [7.488, 2.151, 17.512], [4.262, 5.223, 14.568], [0.606, 7.728, 14.43], [9.1, 3.603, 16.828], [0.105, 3.913, 15.02], [8.466, 0.17, 17.291], [4.82, 9.449, 14.514], [5.922, 0.825, 14.847], [3.48, 1.306, 11.73], [5.777, 6.886, 13.751], [5.549, 1.41, 12.65], [1.349, 4.222, 11.015], [1.003, 5.733, 14.976]]}, "structure_after_r2SCAN": {"cell_angstrom": [10.5, 10.5, 28.0], "elements": "O O O O Si O O Si O O O Si O O Si O O Si O O O O O O O O O O Si O Si O Si O O Si O Si O O O O Si O Si O O Si O O Si Si Si O O Si O O O O O Si Si O Si Si O Si Si Si O O O O O O O O O O O Hf Hf O Hf Hf O O O O O O O O O O O O O Hf O Hf O Hf O O O Hf O O O O Hf O O O O O Hf O Hf O Hf Hf Hf Hf Hf Hf Hf Hf O O O Hf Hf O O Hf O O O Hf O Hf Ca O In O O Ca O Ca O Ca O Ca Ca O O O In", "tags": "10111101010011110011001101001001100010001001010101010111000000010100100111211111222121211122212122222212121112221111221211211111212212222222111211111111111111111", "positions_angstrom": [[1.154, 1.95, 9.657], [8.316, 8.392, 5.234], [5.925, 5.435, 11.488], [0.211, 10.454, 11.78], [2.406, 4.102, 12.057], [7.623, 7.406, 11.753], [6.318, 6.711, 5.056], [5.193, 4.283, 10.577], [1.421, 1.264, 5.31], [6.382, 0.595, 10.104], [6.534, 1.057, 5.735], [5.37, 5.598, 5.748], [4.039, 9.873, 10.02], [4.494, 5.001, 9.279], [9.74, 1.191, 12.345], [2.37, 5.415, 12.956], [9.181, 1.003, 5.376], [1.27, 0.757, 8.607], [6.426, 3.19, 10.532], [10.113, 1.172, 13.912], [0.269, 9.429, 5.511], [5.67, 9.144, 5.543], [8.108, 7.476, 15.242], [3.353, 7.396, 9.068], [2.613, 5.385, 7.351], [8.183, 8.785, 9.71], [7.86, 4.992, 7.912], [8.038, 2.604, 7.093], [6.06, 6.949, 12.0], [3.978, 0.631, 5.511], [2.709, 4.539, 5.967], [9.04, 6.181, 9.826], [3.652, 8.357, 10.369], [3.137, 3.019, 6.264], [5.168, 0.045, 7.808], [8.206, 8.943, 8.135], [1.098, 9.847, 9.409], [0.126, 0.5, 5.893], [1.202, 4.577, 5.374], [2.591, 0.856, 7.68], [3.966, 3.831, 11.593], [9.595, 8.329, 7.556], [6.825, 8.054, 5.817], [4.891, 7.776, 11.216], [2.78, 1.459, 6.179], [4.154, 1.873, 9.719], [8.992, 4.563, 5.572], [8.758, 7.558, 10.601], [10.44, 6.802, 5.582], [2.119, 2.681, 12.82], [10.389, 5.257, 6.055], [0.805, 9.23, 10.89], [3.793, 6.082, 8.191], [10.226, 8.043, 11.082], [9.578, 3.62, 9.56], [6.719, 1.709, 11.259], [3.939, 5.173, 5.079], [8.042, 10.459, 7.569], [7.034, 8.044, 7.446], [0.086, 0.824, 7.506], [4.993, 6.322, 7.148], [9.786, 8.22, 5.941], [7.77, 4.099, 6.562], [10.25, 2.599, 11.772], [9.235, 4.966, 8.782], [4.943, 0.569, 9.314], [6.305, 4.276, 5.904], [5.329, 0.082, 6.185], [0.35, 3.129, 10.402], [7.97, 1.132, 6.458], [10.423, 5.112, 7.69], [2.288, 8.612, 11.314], [2.856, 6.807, 15.216], [10.322, 3.855, 18.709], [5.877, 7.338, 22.452], [9.926, 7.281, 18.876], [4.889, 5.341, 16.598], [5.175, 3.823, 18.734], [2.545, 2.393, 17.934], [3.448, 9.101, 16.619], [8.64, 2.087, 20.69], [1.92, 9.084, 22.079], [4.506, 0.335, 20.979], [2.585, 5.231, 17.781], [9.754, 3.837, 20.979], [3.531, 7.13, 17.063], [5.918, 5.581, 20.496], [7.74, 5.332, 17.365], [7.795, 10.002, 14.413], [7.218, 10.706, 18.734], [8.319, 7.333, 22.505], [3.067, 0.334, 22.503], [3.391, 5.585, 20.691], [2.871, 3.652, 15.267], [0.626, 7.336, 22.451], [8.2, 1.218, 11.814], [5.877, 3.834, 22.454], [0.67, 9.083, 20.494], [3.068, 3.834, 22.507], [1.919, 5.584, 22.079], [8.319, 0.334, 22.503], [7.172, 9.083, 22.08], [1.766, 10.592, 18.142], [1.92, 2.082, 22.079], [1.837, 7.584, 18.152], [0.668, 5.585, 20.492], [4.623, 0.294, 18.745], [0.519, 9.088, 18.389], [4.67, 7.299, 18.87], [3.39, 2.086, 20.69], [8.642, 9.084, 20.69], [8.639, 5.585, 20.689], [1.198, 2.403, 14.722], [7.31, 7.598, 18.5], [10.534, 2.023, 16.494], [9.827, 8.963, 16.744], [8.318, 3.836, 22.506], [5.918, 2.076, 20.497], [3.339, 0.519, 17.007], [0.667, 2.076, 20.495], [6.062, 5.78, 18.268], [4.832, 1.97, 16.629], [7.17, 2.083, 22.081], [5.984, 9.133, 18.279], [3.732, 3.722, 17.031], [0.803, 5.719, 18.402], [0.675, 1.942, 18.377], [8.698, 7.101, 17.098], [4.505, 3.836, 20.983], [6.147, 1.839, 18.306], [3.068, 7.334, 22.504], [5.918, 9.082, 20.496], [9.914, 0.368, 18.859], [9.756, 0.335, 20.978], [7.171, 5.584, 22.081], [3.39, 9.084, 20.689], [0.627, 3.836, 22.448], [4.506, 7.336, 20.98], [5.878, 0.336, 22.452], [0.627, 0.335, 22.451], [6.318, 10.067, 16.491], [6.272, 8.605, 14.951], [5.584, 7.653, 16.612], [9.756, 7.335, 20.977], [2.744, 9.042, 14.4], [2.403, 0.776, 15.213], [9.495, 8.941, 14.48], [10.362, 5.935, 16.627], [7.491, 2.368, 16.977], [4.274, 5.362, 14.236], [0.647, 7.968, 14.016], [9.13, 3.844, 16.415], [0.141, 4.117, 14.62], [8.564, 0.424, 16.868], [4.889, 9.723, 14.087], [6.066, 1.104, 14.677], [3.659, 1.337, 11.811], [5.758, 7.023, 13.578], [5.738, 1.689, 12.538], [1.427, 4.278, 10.758], [1.009, 5.971, 14.57]]}, "run_times": ["melt and quench of 2 cells with the learned potential PET-MAD, 64 runs (161 atoms): 2,178 to 7,550 s each on 4 vCPUs (AMD EPYC, Intel Xeon).", "r²SCAN relaxation, 127 runs (161 atoms): 115 to 838 s each on 16 vCPUs (AMD EPYC, Intel Xeon).", "HSE06 single point, 4 runs (161 atoms): 594 to 730 s each on 16 vCPUs (AMD EPYC)."]}